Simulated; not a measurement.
{"formula": "CsInNpF6", "space_group": "P312", "property": "Bader charges", "method": {"name": "r²SCAN+U (U = 1 eV on Np), with Bader's analysis of the density", "program": "our DFT code", "known_error": "In our tests on over 100 crystals, our DFT code's and VASP's mean charges of an element differed by 0.01 e in the median, and by about 0.3 e at most, in perchlorates, where our DFT code's match a calculation with all the electrons."}, "notes": ["A Bader charge is not an oxidation state: in a salt it's usually smaller, and in an alloy it also counts how the atoms share the space.", "Our own script averages the atoms' charges, and gives any maximum of the density on a bond between two like atoms of a non-metal or metalloid to those atoms.", "The values leave out spin–orbit coupling.", "The remaining notes are on the crystal's structure and ground state.", "The ground state's moments on neptunium are the spins alone, without the orbital moments that spin–orbit coupling brings. The real moments on neptunium, and their order, may be quite different, or they may vanish.", "With spin–orbit coupling a gap in r²SCAN+U is usually too narrow, so it needn't be nearer the real one than the gap without.", "r²SCAN+U can choose the wrong magnetic order, or give one to a crystal that really has none."], "caution": "The crystal's structure or ground state is in some doubt; see the notes after the results.", "structure": {"cell": {"a": 6.795, "c": 5.629}, "sites": [["Cs", "1a", 0, 0, 0], ["In", "1d", "1/3", "2/3", 0.5], ["Np", "1f", "2/3", "1/3", 0.5], ["F", "6l", 0.4023, 0.0593, 0.7094]], "relaxed_in": "r²SCAN+U (U = 1 eV on Np)", "starting_structure": "a calculated one from the Alexandria database"}, "values": {"mean_charges_e": {"Cs": 0.94, "In": 0.95, "Np": 2.77, "F": -0.78}, "mean_basin_volumes_Å3": {"Cs": 38.7, "In": 31.4, "Np": 17.1, "F": 19.2}}, "ground_state": {"method": "r²SCAN+U", "program": "our DFT code", "energy_above_hull_meV_per_atom": 182, "magnetic_order": "ferromagnetic", "kind_of_order_is_decided_in_this_method": false}, "notes_on_the_results": {"notes": ["The basins leave out 10% of the cell, where the density is under 0.001 electrons per bohr³.", "The remaining notes are on the crystal's structure and ground state.", "The magnetic order is undecided, since the lowest states are too close to rank with confidence.", "The gap depends on the order: in r²SCAN+U and on the same k-points, another state, with opposed spins and no net moment, has a gap that is 0.06 eV wider."]}, "run_times": {"this_property": ["Our DFT code, r²SCAN+U single point with Bader charges (9 atoms, 252 k-points, spin-polarised): 85 s on 4 vCPUs (Intel Xeon)."]}}